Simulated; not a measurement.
{"step": "cyclo[C(CH2CH3)(SiI3)CHCHCHCH]* → (EtCp)* + SiI3*", "abbreviations": {"EtCp": "ethylcyclopentadienyl, C7H9"}, "face": "CoSi₂(110)", "about": "Part of a network of reactions for the thermal atomic layer deposition of CoSi2 on itself. The slab was cut from the crystal at rev-vdW-DF2's lattice (a = 5.349 Å), and is 7.6 Å thick, with its lowest 60% of atoms held and Co and Si outermost. In rev-vdW-DF2 its surface energy is 16% above that of the lowest face that was tried, (111), at chemical potentials midway between those of the film's equilibria with its two neighbouring solids. In rev-vdW-DF2's tests of this slab with Cl, CO and an adatom, a finer k-mesh than the energies' moved an energy of adsorption by up to 0.03 eV (1.8%), a wider cell (where the site was the same) by 0.02 eV (1.3%), and more held layers by 0.03 eV (1.8%), where the percentages are of those energies' mean size.", "method": "Plane-wave PAW DFT in our DFT code. rev-vdW-DF2 made the structures and vibrations, from starts that learned potentials proposed, and r²SCAN+rVV10, optB88-vdW and RPBE are single points on those structures. optB88-vdW is close kin to rev-vdW-DF2, so their agreement shows little, and RPBE has no dispersion, so it binds large fragments too weakly. A star marks what is adsorbed. Each fragment is alone in its cell on a clean face, where a film that grows is crowded and rough. Energies are electronic, with no zero-point energy unless they say so. The slab is Co40Si80, with its lowest 72 atoms held, in a cell of 1.62 nm² by 27.5 Å, with a dipole correction. Its k-mesh is 2×2 shifted for structures and 2×2 shifted for energies, which are extrapolated from a Gaussian smearing of 0.2 eV. Each energy had a search for lower electronic states. rev-vdW-DF2's also tested for a magnet, and the other methods have spin only where it found one. Wavenumbers are with the slab held still, so by the reduced mass the stretch of a bond to one of its atoms is too low, by up to about half where that atom is much the lighter. Reactants and products are each at their lowest found, and apart, from runs that aren't among those timed here. For a metal complex that any cycle doses, a whole silane, H2, O2, O3 and N2O, that is only among the forms in which it lands from the gas. Free molecules and solids were relaxed in rev-vdW-DF2 too, in cells and meshes of their own, and each method has one cutoff for them and the slab. Atoms count as bonded within 1.22 times the sum of their covalent radii plus 0.1 Å, and hollows of different stacking aren't told apart.", "search": "The learned potential PET-MAD began 36 scans and 80 guesses with the bonds half made, and refined the lowest, which it also tried at 24 other places. Another learned potential climbed from 32 copies of the lowest tops. DFT tried 4 of the lowest paths, and a lower one may exist. Moves between sites and conformers are taken to be faster than the step. One calculator jumped between all these structures, which is the likely cause of any warning on its trajectory's energy.", "known_errors": ["Against 15 barriers of small molecules on Ru, Rh, Ir and NiAl, derived from measurements (three are those of functionals that match molecular beams, one of them RPBE), the mean absolute error was 0.41 eV (46% of the mean size) in rev-vdW-DF2, 0.50 (55%) in r²SCAN+rVV10, 0.35 (39%) in optB88-vdW and 0.16 (18%) in RPBE. On average rev-vdW-DF2 put the 7 from the gas 0.56 eV (77%) too low, the 5 splittings on the surface 0.29 eV (31%) too low and the 3 recombinations 0.28 eV (22%) too high. In rev-vdW-DF2, 29 differences between them of over 0.2 eV (0.87 on average) were 58% off, and 86% had the right sign. So rev-vdW-DF2 missed our pass mark (0.2 eV and 25%, with differences under 50% off and 85% right in sign). RPBE met it. Trends between faces are barely tested. No measured case had a halogen, a precursor or a large ligand, or was on Mo or a silicide.", "A random 162 steps were searched again on PET-MAD alone, about three times as hard and from another seed. In rev-vdW-DF2 its top was over 0.1 eV lower (about 14% of a typical barrier) in 24, and that much higher in 11. Only 10 of the lower ones were converged saddles that lead to the products, and those were at most 0.5 eV lower.", "As a test of the program alone, VASP made r²SCAN+rVV10 single points on the same structures for 1099 steps of smaller fragments without spin. Its barriers differed from our DFT code's by a mean 0.004 eV (0.6% of their mean size), and by at most 0.03."], "outcome": "The top is a saddle that was converged on DFT's forces, with a negative curvature along its mode. DFT relaxations from its two sides gave the structures before and after it. Those could stop at 0.05 eV/Å, so either may be a shelf and no true minimum.", "top_above_the_reactants_eV": {"rev-vdW-DF2": 0.38, "r²SCAN+rVV10": 0.4, "optB88-vdW": 0.55, "RPBE": 1.38, "range": "1.00 eV, 148% of their mean size (0.17 eV without RPBE)"}, "top_above_the_free_molecule_eV": {"rev-vdW-DF2": -0.84, "r²SCAN+rVV10": -0.91, "optB88-vdW": -0.78, "RPBE": 1.49, "range": "2.40 eV, 239% of their mean size (0.13 eV without RPBE)", "signs": "differ, but only by RPBE's"}, "reaction_energy_eV": {"rev-vdW-DF2": -1.66, "r²SCAN+rVV10": -1.95, "optB88-vdW": -1.43, "RPBE": -1.01, "range": "0.94 eV, 62% of their mean size (0.52 eV without RPBE)", "signs": "agree"}, "rates": {"about": "By transition-state theory, at kT/h over the highest in free energy of the top and the two sides, with no tunnelling, diffusion or count of equivalent paths. Where two fragments meet, a constant is per site, and is to be multiplied by both coverages. The adsorbate's atoms vibrate harmonically on a rigid slab, with imaginary modes and those under 50 cm⁻¹ raised to that, which understates the entropy of what is loosely bound.", "°C": [200, 300, 400], "forward": {"rev-vdW-DF2_zero_point_change_to_the_top_eV": -0.1, "rev-vdW-DF2_prefactor_over_the_top_at_300_°C_per_s": "3.5e+11", "log10_rate_constant_per_s": {"rev-vdW-DF2": [8.5, 9.0, 9.4], "r²SCAN+rVV10": [8.3, 8.9, 9.3], "optB88-vdW": [6.7, 7.6, 8.2], "RPBE": [-2.2, 0.2, 1.9], "range": [10.7, 8.8, 7.5], "range_without_RPBE": [1.8, 1.4, 1.2]}}, "backward": {"rev-vdW-DF2_zero_point_change_to_the_top_eV": -0.03, "rev-vdW-DF2_prefactor_over_the_top_at_300_°C_per_s": "6.7e+11", "log10_rate_constant_per_s": {"rev-vdW-DF2": [-9.6, -5.9, -3.2], "r²SCAN+rVV10": [-12.8, -8.5, -5.5], "optB88-vdW": [-8.9, -5.3, -2.8], "RPBE": [-13.3, -8.9, -5.9], "range": [4.4, 3.6, 3.1], "range_without_RPBE": [3.9, 3.2, 2.7]}}, "from_the_gas": {"about": "Of an ideal gas that is trapped at every collision, and then either leaves or takes this step, on 15 sites a nm².", "collisions_per_site_and_s_at_10_Pa": [3600.0, 3300.0, 3000.0], "log10_chance_per_collision": {"rev-vdW-DF2": [0.0, -0.1, -0.5], "r²SCAN+rVV10": [0.0, 0.0, -0.2], "optB88-vdW": [0.0, -0.2, -0.8], "RPBE": [-22.5, -19.7, -17.7], "range": [22.5, 19.7, 17.5], "range_without_RPBE": [0.0, 0.2, 0.6]}}}, "in_rev-vdW-DF2": {"apart": {"cyclo[C(CH2CH3)(SiI3)CHCHCHCH]*": "I to 1 Co (×2)", "(EtCp)*": "C to 1 Co and 1 Si (×2); C to 1 Co", "SiI3*": "I to 1 Co; Si to 1 Co and 1 Si; I to 1 Si"}, "along_the_path": {"before": {"eV_against_the_top_on_the_structures_mesh": -0.02, "parting_C8–Si9_Å": 2.11, "bonded": "Si to 1 Si; I to 1 Co (×2); C to 1 Co and 1 Si; C to 1 Co"}, "top": {"eV_against_the_top_on_the_structures_mesh": 0.0, "parting_C8–Si9_Å": 2.35, "bonded": "Si to 1 Si; I to 1 Co (×2); C to 1 Co and 1 Si; C to 1 Co"}, "after": {"eV_against_the_top_on_the_structures_mesh": -1.09, "parting_C8–Si9_Å": 4.53, "bonded": "Si to 1 Si; I to 1 Co (×2); C to 1 Co and 1 Si (×2); C to 1 Co"}}, "at_the_top": {"bonds_to_the_slab_Å": {"Si9–Si(s)": [2.86], "I10–Co(s)": [2.6], "I12–Co(s)": [2.6], "C13–Si(s)": [2.12], "C13–Co(s)": [2.27], "C15–Co(s)": [2.1]}, "own_bonds_Å": {"C1–C5": 1.53, "C5–H6": 1.15, "C5–C8": 1.52, "C8–Si9": 2.35, "Si9–I10": 2.67, "Si9–I11": 2.57, "Si9–I12": 2.72, "C8–C13": 1.53, "C13–C15": 1.49, "C15–C17": 1.43, "C8–C19": 1.44, "C17–C19": 1.38}, "bader_charge_e": -0.67, "bader_charges_e": {"C1": 0.02, "C5": 0.01, "C8": -0.17, "Si9": 0.88, "I10": -0.26, "I11": -0.42, "I12": -0.27, "C13": -0.45, "C15": -0.14, "C17": -0.01, "C19": -0.02}, "work_function_eV": {"clean": 5.1, "with_it": 4.92}, "d_band_centre_of_the_bonded_atoms_when_clean_eV": -1.16, "largest_move_of_a_slab_atom_Å": 0.21, "wavenumbers_cm-1": "99i 30 32 36 50 66 70 72 83 106 109 124 139 147 166 187 213 250 266 279 289 334 415 565 575 645 752 768 800 818 843 901 922 951 969 1017 1034 1074 1079 1127 1189 1194 1196 1274 1293 1349 1366 1390 1432 1445 1456 2327 2908 2912 2948 3010 3017 3026 3107 3127", "structure_Å": "C1 0.00 0.00 3.51; H2 0.67 0.78 3.12; H3 -0.81 0.49 4.07; H4 0.58 -0.62 4.22; C5 -0.53 -0.83 2.35; H6 -1.18 -0.10 1.74; H7 0.31 -1.13 1.70; C8 -1.41 -2.02 2.68; Si9 0.45 -3.42 2.92; I10 0.57 -6.08 2.70; I11 0.42 -3.46 5.49; I12 3.09 -2.77 2.70; C13 -2.02 -2.99 1.67; H14 -1.47 -3.91 1.42; C15 -3.38 -3.30 2.19; H16 -3.74 -4.33 2.25; C17 -3.60 -2.48 3.34; H18 -4.51 -2.50 3.94; C19 -2.46 -1.76 3.63; H20 -2.37 -1.05 4.45; Si(s) 0.75 -3.59 0.08; Co(s) 0.69 -5.96 0.11; Co(s) 2.95 -2.81 0.10; Co(s) -3.72 -2.85 0.16; Si(s) -1.64 -2.01 -0.17"}}, "notes": ["cyclo[C(CH2CH3)(SiI3)CHCHCHCH]* is taken as it lands from the gas, with no full bond from its Si to the slab. A form with one may be much lower, and may be the one in which it lands on another face.", "Whatever has over nine atoms other than H is in a wider cell than the rest. Each energy is taken against its own cell's clean slab.", "In RPBE the reactant lies above the free molecule at this structure, so that method's rates here mean little."], "run_times": ["a search for a fragment's poses with the learned potential PET-MAD (140 atoms): 2,363 s on 16 vCPUs (Intel Xeon).", "a search for a step's saddles with the learned potential PET-MAD (140 atoms): 6,908 s on 16 vCPUs (Intel Xeon).", "rev-vdW-DF2 search for a saddle and its ends in our DFT code, with the learned potential PET-MAD choosing the steps, 2 runs (140 atoms): 899 to 1,937 s each on 16 vCPUs (AMD EPYC).", "rev-vdW-DF2 relaxation of a slab in our DFT code (120 atoms): 55 s on 16 vCPUs (AMD EPYC).", "rev-vdW-DF2 single point on a slab in our DFT code, with a search for lower electronic states, 3 runs (120 to 140 atoms): 70 to 412 s each on 16 vCPUs (AMD EPYC, Intel Xeon).", "r²SCAN+rVV10 single point on a slab in our DFT code, with a search for lower electronic states, 2 runs (120 to 140 atoms): 196 to 239 s each on 16 vCPUs (AMD EPYC).", "optB88-vdW single point on a slab in our DFT code, with a search for lower electronic states, 2 runs (120 to 140 atoms): 33 to 50 s each on 16 vCPUs (AMD EPYC).", "RPBE single point on a slab in our DFT code, with a search for lower electronic states, 2 runs (120 to 140 atoms): 46 to 49 s each on 16 vCPUs (AMD EPYC).", "searches for saddles and their ends with a learned potential, and not DFT (140 atoms): 26 s on one shared H100.", "rev-vdW-DF2 force constants of an adsorbate by finite differences in our DFT code, 4 runs (140 atoms): 773 to 2,306 s each on 16 vCPUs (AMD EPYC, Intel Xeon)."]}